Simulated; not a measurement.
{"material": "amorphous Sn₃₄Ga₃₃Zn₃₃ oxide", "nominal_atomic_percent": {"Ga": 13.17, "O": 60.08, "Sn": 13.57, "Zn": 13.17}, "how_its_cells_were_made": "The learned potential PET-MAD-S 1.6 cooled 6 melts of about 101 atoms (starting temperature 3300 to 3600 K) at 73 to 79 K/ps, with its pressure corrected to DFT's, to 45% of their starting temperature, and then to 300 K in a few ps. VASP, in r²SCAN+rVV10 without spin, then relaxed each glass's atoms and volume at 0 K. Springs kept the hot anions from pairing. So fast a quench leaves more disorder than a real glass has, and the composition may really crystallise or unmix.", "cell": "Number 1 of 6. One cell's values scatter about the glass's.", "atoms_in_the_cell": {"Ga": 14, "O": 62, "Sn": 14, "Zn": 13}, "structure": {"method": "A learned potential's quench, last relaxed in r²SCAN+rVV10 by our DFT code.", "cubic_cell_side_angstrom": 10.775, "positions_angstrom": {"Ga": [[8.38, 7.64, 8.79], [9.6, 9.45, 2.39], [5.78, 0.92, 1.84], [3.01, 4.9, 4.19], [0.44, 8.21, 6.61], [1.96, 2.82, 5.93], [0.58, 4.39, 0.69], [0.96, 10.6, 4.89], [10.76, 5.1, 6.23], [5.93, 8.14, 7.58], [8.93, 3.87, 2.31], [8.76, 1.26, 0.51], [3.29, 6.57, 7.15], [6.31, 9.89, 5.12]], "O": [[4.34, 1.83, 2.64], [1.18, 1.67, 4.69], [5.76, 10.47, 3.38], [6.77, 2.55, 4.86], [0.27, 10.17, 6.53], [4.5, 9.49, 8.53], [8.08, 0.03, 10.06], [2.84, 3.18, 10.07], [2.74, 1.16, 7.28], [0.82, 9.12, 9.84], [4.72, 8.74, 5.89], [2.96, 8.65, 0.42], [9.47, 8.38, 5.73], [10.73, 1.22, 9.24], [9.44, 2.87, 3.83], [10.75, 3.97, 9.73], [2.05, 6.08, 2.99], [2.53, 0.62, 10.4], [0.95, 2.99, 7.48], [0.26, 6.5, 7.39], [5.21, 2.11, 0.37], [7.2, 4.36, 2.3], [6.93, 9.62, 6.96], [8.04, 10.65, 4.89], [5.89, 4.67, 10.18], [2.72, 5.21, 8.17], [1.16, 7.98, 4.75], [8.26, 2.69, 9.97], [1.33, 4.46, 5.19], [5.47, 10.12, 0.8], [7.91, 9.22, 1.68], [6.43, 3.49, 7.69], [1.91, 0.66, 2.13], [9.93, 2.57, 1.32], [1.31, 6.0, 0.04], [7.61, 6.93, 7.24], [2.37, 8.27, 7.36], [10.19, 5.2, 1.96], [5.02, 6.56, 7.75], [8.65, 1.38, 7.2], [3.83, 5.57, 0.64], [6.41, 6.99, 1.47], [3.47, 6.34, 5.34], [1.63, 3.26, 1.85], [6.71, 8.31, 9.35], [7.56, 1.43, 1.92], [10.19, 10.67, 0.93], [9.35, 4.13, 7.01], [9.15, 7.55, 3.1], [9.45, 9.01, 8.22], [9.82, 5.77, 4.78], [4.62, 4.82, 3.14], [2.74, 10.11, 4.99], [5.85, 1.09, 8.66], [3.58, 3.32, 5.18], [7.18, 5.29, 5.26], [10.44, 10.71, 3.54], [5.2, 0.62, 5.88], [6.7, 8.16, 4.29], [4.1, 8.08, 2.8], [0.43, 8.39, 1.85], [9.13, 6.94, 10.29]], "Sn": [[8.93, 10.18, 6.63], [3.77, 10.32, 6.82], [3.17, 2.09, 1.02], [1.49, 9.97, 0.81], [6.01, 8.75, 2.36], [0.19, 6.69, 3.31], [0.36, 1.85, 2.84], [3.22, 8.15, 4.53], [5.59, 5.19, 1.37], [1.84, 1.86, 8.93], [6.2, 10.21, 9.71], [6.3, 2.83, 9.58], [8.19, 7.04, 5.03], [9.66, 2.74, 8.44]], "Zn": [[0.14, 7.49, 10.69], [0.97, 5.44, 8.91], [8.38, 3.62, 5.45], [3.88, 4.94, 9.64], [2.76, 8.72, 9.29], [8.29, 7.28, 1.19], [8.01, 1.38, 3.8], [2.85, 6.99, 1.38], [9.95, 10.22, 9.63], [6.09, 4.19, 4.1], [4.6, 1.83, 4.52], [6.62, 1.72, 6.81], [6.47, 5.29, 7.19]]}}, "density": {"method": "The volume that VASP's r²SCAN+rVV10 gave after the learned potential's quench.", "known_error": "It was 4% from the measured density (root mean square) in 45 oxide glasses and dense films.", "g_per_cm3": 5.95}, "thermal_conductivity": {"method": "Calculated by the harmonic theory of Allen and Feldman, in r²SCAN+rVV10 without spin, by our plane-wave PAW DFT code. That relaxed the cell's atoms again at its volume, to 0.003 eV/Å, and found its force constants by perturbation theory, at 500 eV and Γ. They were interpolated to 4×4×4 wavevectors, with the long-ranged forces of the Born charges. A mode's diffusivity sums its couplings to the others by the heat flux, and we gave that sum's delta function a Gaussian's standard deviation of 1 meV, which is four spacings of the lower half of the modes. The modes have Bose–Einstein statistics, and the structure is frozen at every temperature. Anharmonicity, the long free paths of sound waves, any electrons' heat and a film's interfaces are left out.", "known_error": "It usually reads low, and it failed its check on films. For about 55 bulk oxide glasses at room temperature, it gave a median 0.8 of the measured value, and 0.65 to 1.1 for eight in ten. About a quarter of those were measured as diffusivities, which we multiplied by our own heat capacities. For 19 oxide and nitride films the median was 0.8 too, but that range was 0.5 to 1.6, and it predicted the changes between one laboratory's films no better than assuming none. In–Zn and In–Ga–Zn oxides read 0.45 to 0.75, and no oxide of Hf or Zr could be checked. Other temperatures are nearly unchecked, and the cold values can be much lower still, as Si₃N₄'s was at 100 K.", "at_300_k_w_per_m_k": 0.799, "along_x_y_and_z_at_300_k_w_per_m_k": [0.788, 0.8, 0.81], "by_temperature_w_per_m_k": {"100 K": 0.442, "150 K": 0.585, "200 K": 0.683, "250 K": 0.751, "300 K": 0.799, "400 K": 0.859, "500 K": 0.891, "600 K": 0.911}}, "dielectric_response": {"method": "Perturbation theory in r²SCAN+rVV10 by our DFT code, on a shifted 2×2×2 mesh, with the ions' part from the harmonic modes at Γ. One soft mode can dominate that part in a cell.", "known_error": "These weren't themselves checked against measurements. In 356 oxide cells both constants were a median 2% above those of a method in VASP, whose static constant erred by about 25% against measured oxides. That one was 1.6 to 1.8 times too high for five of nine films with much La or Zr, and only 0.4 to 0.6 of the four highest measured constants, those of Nb₂O₅, SrTa₂O₆, LaLuO₃ and a bismuth borate.", "electronic_dielectric_constant": 4.06, "static_dielectric_constant": 14.2, "mean_born_charges_e": {"Ga": 3.02, "O": -2.03, "Sn": 3.98, "Zn": 2.15}}, "run_times": ["r²SCAN+rVV10 relaxation, perturbation theory with a field and Allen–Feldman sums in our DFT code (103 atoms): 737 s on 16 vCPUs (AMD EPYC)."]}